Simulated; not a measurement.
{"series": "A film of polar (Pca2₁) Hf₀.₅Zr₀.₅O₂ (111), 6 cation planes thick, at the polar bulk's lattice, between two like electrodes, with 1 O added for each outermost cation at the top face", "what_changes": "both electrodes", "about": "These values are gathered from the members' own records, and the series may have further members that aren't given here. A pair of members is compared in the methods that have both. The methods disagree on it if two put it in opposite orders, each by more than any stated margin, and it's otherwise too close to tell if one is within that margin. Signs are counted likewise. A percentage is null where the mean size is within the margin. Agreement between methods doesn't show that they're right.", "quantities": [{"quantity": "the electron barrier at the top electrode, with the polarisation pointing towards it, with HSE06's band edges, in eV", "methods_and_checks": ["Each is a shorted, periodic stack at 0 K, relaxed in r²SCAN+rVV10 in VASP from one domain, with interfaces that the learned potential PET-MAD proposed. The other methods are single points on that structure. The electrodes are strained onto the film, by amounts and in cells that can differ between members. An alloy is one ordered arrangement. A stack with an electrode of pure Fe, Co or Ni has collinear spin, and any other has no spin, even if it's magnetic. A barrier is the distance from the Fermi level to the film's band edge, extrapolated to its outermost cations along the straight line of the electrostatic potential at its middle's atoms, whose slope is the field. In a polar (001) fluorite that line is fitted with a tail from each face, which falls to 31% a plane, so its field is the one that the middle would have without the faces' distortions. The values with HSE06's edges are r²SCAN+rVV10's, moved by HSE06's shift of the edge in the film's bulk, so for one bulk their changes are r²SCAN+rVV10's own. These ideal interfaces miss our marks against measured ones, which are rough, oxidised and full of defects. Our 52 barriers with HSE06's edges are a mean of 0.6 eV (28%) off, counting three that we couldn't calculate as wholly wrong, and their changes between electrodes 0.47 eV (94%), with 71% of signs right. In GaN the Fermi level always came out too near the valence band, by up to 1.2 eV. In our own tests, HSE06 in the whole stack differed from its edges alone by a mean of 0.15 eV, and by up to 0.7 (25%). An electrode twice as thick moved two stacks' barriers by up to 0.07 eV (3%), and Quantum ESPRESSO matched VASP's PBEsol barriers to a mean of 0.01 eV (under 1%). Faces of nearly the same energy can have very different barriers, and the search can miss a lower one. Between HfO₂, Hf₀.₅Zr₀.₅O₂ and ZrO₂ on one electrode, beyond the usual shift between those films, 30% of the barriers differed by over 0.25 eV (14% of their mean), and the worst by 2.5 eV, which can reverse the change on switching. So such a difference may come from the face that was found, and not from the film or electrode."], "members": [{"member": "Ir(111)", "note": "Its cell has 45 Å², with an electrode strained by up to 2%.", "HSE06's edges on r²SCAN+rVV10's line-up": 3.59}, {"member": "Pt(111)", "note": "Its cell has 45 Å², with an electrode strained by up to 3%. It has doubts on a distorted electrode and the k-mesh.", "HSE06's edges on r²SCAN+rVV10's line-up": 3.78}, {"member": "Rh(111)", "note": "Its cell has 45 Å², with an electrode strained by up to 3%. The film is reconstructed at the face that the polarisation points away from, which can move a barrier by several tenths of an eV.", "HSE06's edges on r²SCAN+rVV10's line-up": 3.38}, {"member": "Ru(0001)", "note": "Its cell has 45 Å², with an electrode strained by up to 3%. The film is reconstructed at the face that the polarisation points away from, which can move a barrier by several tenths of an eV.", "HSE06's edges on r²SCAN+rVV10's line-up": 3.07}]}, {"quantity": "the electron barrier at the top electrode, with the polarisation pointing towards it, in eV", "methods_and_checks": ["Each is a shorted, periodic stack at 0 K, relaxed in r²SCAN+rVV10 in VASP from one domain, with interfaces that the learned potential PET-MAD proposed. The other methods are single points on that structure. The electrodes are strained onto the film, by amounts and in cells that can differ between members. An alloy is one ordered arrangement. A stack with an electrode of pure Fe, Co or Ni has collinear spin, and any other has no spin, even if it's magnetic. A barrier is the distance from the Fermi level to the film's band edge, extrapolated to its outermost cations along the straight line of the electrostatic potential at its middle's atoms, whose slope is the field. In a polar (001) fluorite that line is fitted with a tail from each face, which falls to 31% a plane, so its field is the one that the middle would have without the faces' distortions. These ideal interfaces miss our marks against measured ones, which are rough, oxidised and full of defects. Our 52 barriers with HSE06's edges are a mean of 0.6 eV (28%) off, counting three that we couldn't calculate as wholly wrong, and their changes between electrodes 0.47 eV (94%), with 71% of signs right. In GaN the Fermi level always came out too near the valence band, by up to 1.2 eV. In our own tests, HSE06 in the whole stack differed from its edges alone by a mean of 0.15 eV, and by up to 0.7 (25%). An electrode twice as thick moved two stacks' barriers by up to 0.07 eV (3%), and Quantum ESPRESSO matched VASP's PBEsol barriers to a mean of 0.01 eV (under 1%). Faces of nearly the same energy can have very different barriers, and the search can miss a lower one. Between HfO₂, Hf₀.₅Zr₀.₅O₂ and ZrO₂ on one electrode, beyond the usual shift between those films, 30% of the barriers differed by over 0.25 eV (14% of their mean), and the worst by 2.5 eV, which can reverse the change on switching. So such a difference may come from the face that was found, and not from the film or electrode."], "members": [{"member": "Ir(111)", "note": "Its cell has 45 Å², with an electrode strained by up to 2%.", "r²SCAN+rVV10": 3.17, "PBEsol": 2.72, "LDA": 2.68, "RPBE": 2.82, "TASK": 3.73}, {"member": "Pt(111)", "note": "Its cell has 45 Å², with an electrode strained by up to 3%. It has doubts on a distorted electrode and the k-mesh.", "r²SCAN+rVV10": 3.36, "PBEsol": 2.94, "LDA": 2.89, "RPBE": 3.03, "TASK": 3.96}, {"member": "Rh(111)", "note": "Its cell has 45 Å², with an electrode strained by up to 3%. The film is reconstructed at the face that the polarisation points away from, which can move a barrier by several tenths of an eV.", "r²SCAN+rVV10": 2.96, "PBEsol": 2.57, "LDA": 2.52, "RPBE": 2.66, "TASK": 3.5}, {"member": "Ru(0001)", "note": "Its cell has 45 Å², with an electrode strained by up to 3%. The film is reconstructed at the face that the polarisation points away from, which can move a barrier by several tenths of an eV.", "r²SCAN+rVV10": 2.64, "PBEsol": 2.28, "LDA": 2.23, "RPBE": 2.37, "TASK": 3.13}], "agreement": {"margin": 0.05, "all methods": {"on_each_member's_sign": {"agree": 4, "disagree": 0}, "on_each_pair's_order": {"agree": 6, "disagree": 0}}, "PBEsol against r²SCAN+rVV10": {"on_each_member's_sign": {"agree": 4, "disagree": 0}, "on_each_pair's_order": {"agree": 6, "disagree": 0}, "mean_difference": -0.405, "mean_absolute_difference_as_percent_of_the_mean_size": 13.4, "mean_absolute_difference_in_changes_between_members_as_percent_of_their_mean_size": 12.7}, "LDA against r²SCAN+rVV10": {"on_each_member's_sign": {"agree": 4, "disagree": 0}, "on_each_pair's_order": {"agree": 6, "disagree": 0}, "mean_difference": -0.452, "mean_absolute_difference_as_percent_of_the_mean_size": 14.9, "mean_absolute_difference_in_changes_between_members_as_percent_of_their_mean_size": 11.4}, "RPBE against r²SCAN+rVV10": {"on_each_member's_sign": {"agree": 4, "disagree": 0}, "on_each_pair's_order": {"agree": 6, "disagree": 0}, "mean_difference": -0.312, "mean_absolute_difference_as_percent_of_the_mean_size": 10.3, "mean_absolute_difference_in_changes_between_members_as_percent_of_their_mean_size": 11.4}, "TASK against r²SCAN+rVV10": {"on_each_member's_sign": {"agree": 4, "disagree": 0}, "on_each_pair's_order": {"agree": 6, "disagree": 0}, "mean_difference": 0.547, "mean_absolute_difference_as_percent_of_the_mean_size": 18.1, "mean_absolute_difference_in_changes_between_members_as_percent_of_their_mean_size": 14.8}}}, {"quantity": "the electron barrier at the top electrode, with the polarisation pointing away from it, with HSE06's band edges, in eV", "methods_and_checks": ["Each is a shorted, periodic stack at 0 K, relaxed in r²SCAN+rVV10 in VASP from one domain, with interfaces that the learned potential PET-MAD proposed. The other methods are single points on that structure. The electrodes are strained onto the film, by amounts and in cells that can differ between members. An alloy is one ordered arrangement. A stack with an electrode of pure Fe, Co or Ni has collinear spin, and any other has no spin, even if it's magnetic. A barrier is the distance from the Fermi level to the film's band edge, extrapolated to its outermost cations along the straight line of the electrostatic potential at its middle's atoms, whose slope is the field. In a polar (001) fluorite that line is fitted with a tail from each face, which falls to 31% a plane, so its field is the one that the middle would have without the faces' distortions. The values with HSE06's edges are r²SCAN+rVV10's, moved by HSE06's shift of the edge in the film's bulk, so for one bulk their changes are r²SCAN+rVV10's own. These ideal interfaces miss our marks against measured ones, which are rough, oxidised and full of defects. Our 52 barriers with HSE06's edges are a mean of 0.6 eV (28%) off, counting three that we couldn't calculate as wholly wrong, and their changes between electrodes 0.47 eV (94%), with 71% of signs right. In GaN the Fermi level always came out too near the valence band, by up to 1.2 eV. In our own tests, HSE06 in the whole stack differed from its edges alone by a mean of 0.15 eV, and by up to 0.7 (25%). An electrode twice as thick moved two stacks' barriers by up to 0.07 eV (3%), and Quantum ESPRESSO matched VASP's PBEsol barriers to a mean of 0.01 eV (under 1%). Faces of nearly the same energy can have very different barriers, and the search can miss a lower one. Between HfO₂, Hf₀.₅Zr₀.₅O₂ and ZrO₂ on one electrode, beyond the usual shift between those films, 30% of the barriers differed by over 0.25 eV (14% of their mean), and the worst by 2.5 eV, which can reverse the change on switching. So such a difference may come from the face that was found, and not from the film or electrode."], "members": [{"member": "Ir(111)", "note": "Its cell has 45 Å², with an electrode strained by up to 2%.", "HSE06's edges on r²SCAN+rVV10's line-up": 3.72}, {"member": "Pt(111)", "note": "Its cell has 45 Å², with an electrode strained by up to 3%. It has doubts on a distorted electrode and the k-mesh.", "HSE06's edges on r²SCAN+rVV10's line-up": 3.48}, {"member": "Rh(111)", "note": "Its cell has 45 Å², with an electrode strained by up to 3%. The film is reconstructed at the face that the polarisation points away from, which can move a barrier by several tenths of an eV.", "HSE06's edges on r²SCAN+rVV10's line-up": 3.25}, {"member": "Ru(0001)", "note": "Its cell has 45 Å², with an electrode strained by up to 3%. The film is reconstructed at the face that the polarisation points away from, which can move a barrier by several tenths of an eV.", "HSE06's edges on r²SCAN+rVV10's line-up": 3.08}]}, {"quantity": "the electron barrier at the top electrode, with the polarisation pointing away from it, in eV", "methods_and_checks": ["Each is a shorted, periodic stack at 0 K, relaxed in r²SCAN+rVV10 in VASP from one domain, with interfaces that the learned potential PET-MAD proposed. The other methods are single points on that structure. The electrodes are strained onto the film, by amounts and in cells that can differ between members. An alloy is one ordered arrangement. A stack with an electrode of pure Fe, Co or Ni has collinear spin, and any other has no spin, even if it's magnetic. A barrier is the distance from the Fermi level to the film's band edge, extrapolated to its outermost cations along the straight line of the electrostatic potential at its middle's atoms, whose slope is the field. In a polar (001) fluorite that line is fitted with a tail from each face, which falls to 31% a plane, so its field is the one that the middle would have without the faces' distortions. These ideal interfaces miss our marks against measured ones, which are rough, oxidised and full of defects. Our 52 barriers with HSE06's edges are a mean of 0.6 eV (28%) off, counting three that we couldn't calculate as wholly wrong, and their changes between electrodes 0.47 eV (94%), with 71% of signs right. In GaN the Fermi level always came out too near the valence band, by up to 1.2 eV. In our own tests, HSE06 in the whole stack differed from its edges alone by a mean of 0.15 eV, and by up to 0.7 (25%). An electrode twice as thick moved two stacks' barriers by up to 0.07 eV (3%), and Quantum ESPRESSO matched VASP's PBEsol barriers to a mean of 0.01 eV (under 1%). Faces of nearly the same energy can have very different barriers, and the search can miss a lower one. Between HfO₂, Hf₀.₅Zr₀.₅O₂ and ZrO₂ on one electrode, beyond the usual shift between those films, 30% of the barriers differed by over 0.25 eV (14% of their mean), and the worst by 2.5 eV, which can reverse the change on switching. So such a difference may come from the face that was found, and not from the film or electrode."], "members": [{"member": "Ir(111)", "note": "Its cell has 45 Å², with an electrode strained by up to 2%.", "r²SCAN+rVV10": 3.3, "PBEsol": 2.81, "LDA": 2.77, "RPBE": 2.91, "TASK": 3.91}, {"member": "Pt(111)", "note": "Its cell has 45 Å², with an electrode strained by up to 3%. It has doubts on a distorted electrode and the k-mesh.", "r²SCAN+rVV10": 3.06, "PBEsol": 2.67, "LDA": 2.63, "RPBE": 2.75, "TASK": 3.62}, {"member": "Rh(111)", "note": "Its cell has 45 Å², with an electrode strained by up to 3%. The film is reconstructed at the face that the polarisation points away from, which can move a barrier by several tenths of an eV.", "r²SCAN+rVV10": 2.83, "PBEsol": 2.41, "LDA": 2.37, "RPBE": 2.5, "TASK": 3.35}, {"member": "Ru(0001)", "note": "Its cell has 45 Å², with an electrode strained by up to 3%. The film is reconstructed at the face that the polarisation points away from, which can move a barrier by several tenths of an eV.", "r²SCAN+rVV10": 2.65, "PBEsol": 2.25, "LDA": 2.21, "RPBE": 2.34, "TASK": 3.16}], "agreement": {"margin": 0.05, "all methods": {"on_each_member's_sign": {"agree": 4, "disagree": 0}, "on_each_pair's_order": {"agree": 6, "disagree": 0}}, "PBEsol against r²SCAN+rVV10": {"on_each_member's_sign": {"agree": 4, "disagree": 0}, "on_each_pair's_order": {"agree": 6, "disagree": 0}, "mean_difference": -0.425, "mean_absolute_difference_as_percent_of_the_mean_size": 14.4, "mean_absolute_difference_in_changes_between_members_as_percent_of_their_mean_size": 14.7}, "LDA against r²SCAN+rVV10": {"on_each_member's_sign": {"agree": 4, "disagree": 0}, "on_each_pair's_order": {"agree": 6, "disagree": 0}, "mean_difference": -0.465, "mean_absolute_difference_as_percent_of_the_mean_size": 15.7, "mean_absolute_difference_in_changes_between_members_as_percent_of_their_mean_size": 14.7}, "RPBE against r²SCAN+rVV10": {"on_each_member's_sign": {"agree": 4, "disagree": 0}, "on_each_pair's_order": {"agree": 6, "disagree": 0}, "mean_difference": -0.335, "mean_absolute_difference_as_percent_of_the_mean_size": 11.3, "mean_absolute_difference_in_changes_between_members_as_percent_of_their_mean_size": 11.9}, "TASK against r²SCAN+rVV10": {"on_each_member's_sign": {"agree": 4, "disagree": 0}, "on_each_pair's_order": {"agree": 6, "disagree": 0}, "mean_difference": 0.55, "mean_absolute_difference_as_percent_of_the_mean_size": 18.6, "mean_absolute_difference_in_changes_between_members_as_percent_of_their_mean_size": 15.6}}}, {"quantity": "the upward polarisation in the film's middle, as a share of the bulk's at the same strain, after relaxing from the upward state", "methods_and_checks": ["Each is a shorted, periodic stack at 0 K, relaxed in r²SCAN+rVV10 in VASP from one domain, with interfaces that the learned potential PET-MAD proposed. The other methods are single points on that structure. The electrodes are strained onto the film, by amounts and in cells that can differ between members. An alloy is one ordered arrangement. A stack with an electrode of pure Fe, Co or Ni has collinear spin, and any other has no spin, even if it's magnetic. The barriers' changes on switching also miss our mark. Eight are a mean of 0.7 eV (130%) from measured ones, which is worse than guessing no change. SrRuO₃'s screening length on BaTiO₃ is 2.1 and 3.4 times two measured ones. An electrode twice as thick moved two stacks' changes by 0.05 eV (14 and 10%). Faces of nearly the same energy can have very different barriers, and the search can miss a lower one. Between HfO₂, Hf₀.₅Zr₀.₅O₂ and ZrO₂ on one electrode, beyond the usual shift between those films, 30% of the barriers differed by over 0.25 eV (14% of their mean), and the worst by 2.5 eV, which can reverse the change on switching. So such a difference may come from the face that was found, and not from the film or electrode."], "members": [{"member": "Ir(111)", "note": "Its cell has 45 Å², with an electrode strained by up to 2%.", "r²SCAN+rVV10": 1.34}, {"member": "Pt(111)", "note": "Its cell has 45 Å², with an electrode strained by up to 3%. It has doubts on a distorted electrode and the k-mesh.", "r²SCAN+rVV10": 1.25}, {"member": "Rh(111)", "note": "Its cell has 45 Å², with an electrode strained by up to 3%. The film is reconstructed at the face that the polarisation points away from, which can move a barrier by several tenths of an eV.", "r²SCAN+rVV10": 1.27}, {"member": "Ru(0001)", "note": "Its cell has 45 Å², with an electrode strained by up to 3%. The film is reconstructed at the face that the polarisation points away from, which can move a barrier by several tenths of an eV.", "r²SCAN+rVV10": 1.24}]}, {"quantity": "the downward polarisation in the film's middle, as a share of the bulk's at the same strain, after relaxing from the downward state", "methods_and_checks": ["Each is a shorted, periodic stack at 0 K, relaxed in r²SCAN+rVV10 in VASP from one domain, with interfaces that the learned potential PET-MAD proposed. The other methods are single points on that structure. The electrodes are strained onto the film, by amounts and in cells that can differ between members. An alloy is one ordered arrangement. A stack with an electrode of pure Fe, Co or Ni has collinear spin, and any other has no spin, even if it's magnetic. The barriers' changes on switching also miss our mark. Eight are a mean of 0.7 eV (130%) from measured ones, which is worse than guessing no change. SrRuO₃'s screening length on BaTiO₃ is 2.1 and 3.4 times two measured ones. An electrode twice as thick moved two stacks' changes by 0.05 eV (14 and 10%). Faces of nearly the same energy can have very different barriers, and the search can miss a lower one. Between HfO₂, Hf₀.₅Zr₀.₅O₂ and ZrO₂ on one electrode, beyond the usual shift between those films, 30% of the barriers differed by over 0.25 eV (14% of their mean), and the worst by 2.5 eV, which can reverse the change on switching. So such a difference may come from the face that was found, and not from the film or electrode."], "members": [{"member": "Ir(111)", "note": "Its cell has 45 Å², with an electrode strained by up to 2%.", "r²SCAN+rVV10": 0.61}, {"member": "Pt(111)", "note": "Its cell has 45 Å², with an electrode strained by up to 3%. It has doubts on a distorted electrode and the k-mesh.", "r²SCAN+rVV10": 0.77}, {"member": "Rh(111)", "note": "Its cell has 45 Å², with an electrode strained by up to 3%. The film is reconstructed at the face that the polarisation points away from, which can move a barrier by several tenths of an eV.", "r²SCAN+rVV10": 0.7}, {"member": "Ru(0001)", "note": "Its cell has 45 Å², with an electrode strained by up to 3%. The film is reconstructed at the face that the polarisation points away from, which can move a barrier by several tenths of an eV.", "r²SCAN+rVV10": 0.74}]}, {"quantity": "the top electrode's electron barrier with the polarisation pointing away from it, less that with it pointing towards it, in eV", "methods_and_checks": ["Each is a shorted, periodic stack at 0 K, relaxed in r²SCAN+rVV10 in VASP from one domain, with interfaces that the learned potential PET-MAD proposed. The other methods are single points on that structure. The electrodes are strained onto the film, by amounts and in cells that can differ between members. An alloy is one ordered arrangement. A stack with an electrode of pure Fe, Co or Ni has collinear spin, and any other has no spin, even if it's magnetic. A barrier is the distance from the Fermi level to the film's band edge, extrapolated to its outermost cations along the straight line of the electrostatic potential at its middle's atoms, whose slope is the field. In a polar (001) fluorite that line is fitted with a tail from each face, which falls to 31% a plane, so its field is the one that the middle would have without the faces' distortions. A cubic electrode on a perovskite starts from one registry in both polarities, and otherwise each polarity has its own lowest interfaces. A change in their bonding can outweigh the imperfect screening, and reverse the sign. The barriers' changes on switching also miss our mark. Eight are a mean of 0.7 eV (130%) from measured ones, which is worse than guessing no change. SrRuO₃'s screening length on BaTiO₃ is 2.1 and 3.4 times two measured ones. An electrode twice as thick moved two stacks' changes by 0.05 eV (14 and 10%). Faces of nearly the same energy can have very different barriers, and the search can miss a lower one. Between HfO₂, Hf₀.₅Zr₀.₅O₂ and ZrO₂ on one electrode, beyond the usual shift between those films, 30% of the barriers differed by over 0.25 eV (14% of their mean), and the worst by 2.5 eV, which can reverse the change on switching. So such a difference may come from the face that was found, and not from the film or electrode."], "members": [{"member": "Ir(111)", "note": "Its cell has 45 Å², with an electrode strained by up to 2%.", "r²SCAN+rVV10": 0.13, "PBEsol": 0.09, "LDA": 0.09, "RPBE": 0.1, "TASK": 0.18}, {"member": "Pt(111)", "note": "Its cell has 45 Å², with an electrode strained by up to 3%. It has doubts on a distorted electrode and the k-mesh.", "r²SCAN+rVV10": -0.3, "PBEsol": -0.26, "LDA": -0.26, "RPBE": -0.28, "TASK": -0.34}, {"member": "Rh(111)", "note": "Its cell has 45 Å², with an electrode strained by up to 3%. The film is reconstructed at the face that the polarisation points away from, which can move a barrier by several tenths of an eV.", "r²SCAN+rVV10": -0.13, "PBEsol": -0.16, "LDA": -0.15, "RPBE": -0.16, "TASK": -0.15}, {"member": "Ru(0001)", "note": "Its cell has 45 Å², with an electrode strained by up to 3%. The film is reconstructed at the face that the polarisation points away from, which can move a barrier by several tenths of an eV.", "r²SCAN+rVV10": 0.01, "PBEsol": -0.03, "LDA": -0.02, "RPBE": -0.03, "TASK": 0.03}], "agreement": {"margin": 0.05, "all methods": {"on_each_member's_sign": {"agree": 3, "disagree": 0, "too_close_to_tell": 1}, "on_each_pair's_order": {"agree": 6, "disagree": 0}}, "PBEsol against r²SCAN+rVV10": {"on_each_member's_sign": {"agree": 3, "disagree": 0, "too_close_to_tell": 1}, "on_each_pair's_order": {"agree": 6, "disagree": 0}, "mean_difference": -0.0175, "mean_absolute_difference_as_percent_of_the_mean_size": 26.3, "mean_absolute_difference_in_changes_between_members_as_percent_of_their_mean_size": 17.5}, "LDA against r²SCAN+rVV10": {"on_each_member's_sign": {"agree": 3, "disagree": 0, "too_close_to_tell": 1}, "on_each_pair's_order": {"agree": 6, "disagree": 0}, "mean_difference": -0.0125, "mean_absolute_difference_as_percent_of_the_mean_size": 22.8, "mean_absolute_difference_in_changes_between_members_as_percent_of_their_mean_size": 17.5}, "RPBE against r²SCAN+rVV10": {"on_each_member's_sign": {"agree": 3, "disagree": 0, "too_close_to_tell": 1}, "on_each_pair's_order": {"agree": 6, "disagree": 0}, "mean_difference": -0.02, "mean_absolute_difference_as_percent_of_the_mean_size": 21.1, "mean_absolute_difference_in_changes_between_members_as_percent_of_their_mean_size": 12.6}, "TASK against r²SCAN+rVV10": {"on_each_member's_sign": {"agree": 3, "disagree": 0, "too_close_to_tell": 1}, "on_each_pair's_order": {"agree": 6, "disagree": 0}, "mean_difference": 0.0025, "mean_absolute_difference_as_percent_of_the_mean_size": 22.8, "mean_absolute_difference_in_changes_between_members_as_percent_of_their_mean_size": 21.7}}}, {"quantity": "the top electrode's effective screening length, in Å", "methods_and_checks": ["Each is a shorted, periodic stack at 0 K, relaxed in r²SCAN+rVV10 in VASP from one domain, with interfaces that the learned potential PET-MAD proposed. The other methods are single points on that structure. The electrodes are strained onto the film, by amounts and in cells that can differ between members. An alloy is one ordered arrangement. A stack with an electrode of pure Fe, Co or Ni has collinear spin, and any other has no spin, even if it's magnetic. A barrier is the distance from the Fermi level to the film's band edge, extrapolated to its outermost cations along the straight line of the electrostatic potential at its middle's atoms, whose slope is the field. In a polar (001) fluorite that line is fitted with a tail from each face, which falls to 31% a plane, so its field is the one that the middle would have without the faces' distortions. The effective screening length is ε₀ times the barrier's change on switching, over the displacement field's. A cubic electrode on a perovskite starts from one registry in both polarities, and otherwise each polarity has its own lowest interfaces. A change in their bonding can outweigh the imperfect screening, and reverse the sign. The barriers' changes on switching also miss our mark. Eight are a mean of 0.7 eV (130%) from measured ones, which is worse than guessing no change. SrRuO₃'s screening length on BaTiO₃ is 2.1 and 3.4 times two measured ones. An electrode twice as thick moved two stacks' changes by 0.05 eV (14 and 10%). Faces of nearly the same energy can have very different barriers, and the search can miss a lower one. Between HfO₂, Hf₀.₅Zr₀.₅O₂ and ZrO₂ on one electrode, beyond the usual shift between those films, 30% of the barriers differed by over 0.25 eV (14% of their mean), and the worst by 2.5 eV, which can reverse the change on switching. So such a difference may come from the face that was found, and not from the film or electrode."], "members": [{"member": "Ir(111)", "note": "Its cell has 45 Å², with an electrode strained by up to 2%.", "r²SCAN+rVV10": 0.019}, {"member": "Pt(111)", "note": "Its cell has 45 Å², with an electrode strained by up to 3%. It has doubts on a distorted electrode and the k-mesh.", "r²SCAN+rVV10": -0.041}, {"member": "Rh(111)", "note": "Its cell has 45 Å², with an electrode strained by up to 3%. The film is reconstructed at the face that the polarisation points away from, which can move a barrier by several tenths of an eV.", "r²SCAN+rVV10": -0.018}, {"member": "Ru(0001)", "note": "Its cell has 45 Å², with an electrode strained by up to 3%. The film is reconstructed at the face that the polarisation points away from, which can move a barrier by several tenths of an eV.", "r²SCAN+rVV10": 0.002}]}, {"quantity": "the built-in voltage, as the top's electron barrier less the bottom's at no displacement field, in V", "methods_and_checks": ["Each is a shorted, periodic stack at 0 K, relaxed in r²SCAN+rVV10 in VASP from one domain, with interfaces that the learned potential PET-MAD proposed. The other methods are single points on that structure. The electrodes are strained onto the film, by amounts and in cells that can differ between members. An alloy is one ordered arrangement. A stack with an electrode of pure Fe, Co or Ni has collinear spin, and any other has no spin, even if it's magnetic. A barrier is the distance from the Fermi level to the film's band edge, extrapolated to its outermost cations along the straight line of the electrostatic potential at its middle's atoms, whose slope is the field. In a polar (001) fluorite that line is fitted with a tail from each face, which falls to 31% a plane, so its field is the one that the middle would have without the faces' distortions. The four built-in voltages that we checked against measurements were a mean of 1.3 V (about 190%) off, and two had the wrong sign. Faces of nearly the same energy can have very different barriers, and the search can miss a lower one. Between HfO₂, Hf₀.₅Zr₀.₅O₂ and ZrO₂ on one electrode, beyond the usual shift between those films, 30% of the barriers differed by over 0.25 eV (14% of their mean), and the worst by 2.5 eV, which can reverse the change on switching. So such a difference may come from the face that was found, and not from the film or electrode."], "members": [{"member": "Ir(111)", "note": "Its cell has 45 Å², with an electrode strained by up to 2%.", "r²SCAN+rVV10": 0.95, "PBEsol": 0.8, "LDA": 0.81, "RPBE": 0.82, "TASK": 1.11}, {"member": "Pt(111)", "note": "Its cell has 45 Å², with an electrode strained by up to 3%. It has doubts on a distorted electrode and the k-mesh.", "r²SCAN+rVV10": 0.69, "PBEsol": 0.6, "LDA": 0.6, "RPBE": 0.62, "TASK": 0.79}, {"member": "Rh(111)", "note": "Its cell has 45 Å², with an electrode strained by up to 3%. The film is reconstructed at the face that the polarisation points away from, which can move a barrier by several tenths of an eV.", "r²SCAN+rVV10": 0.7, "PBEsol": 0.57, "LDA": 0.58, "RPBE": 0.6, "TASK": 0.83}, {"member": "Ru(0001)", "note": "Its cell has 45 Å², with an electrode strained by up to 3%. The film is reconstructed at the face that the polarisation points away from, which can move a barrier by several tenths of an eV.", "r²SCAN+rVV10": 0.66, "PBEsol": 0.54, "LDA": 0.55, "RPBE": 0.57, "TASK": 0.78}], "agreement": {"margin": 0.05, "all methods": {"on_each_member's_sign": {"agree": 4, "disagree": 0}, "on_each_pair's_order": {"agree": 3, "disagree": 0, "too_close_to_tell": 3}}, "PBEsol against r²SCAN+rVV10": {"on_each_member's_sign": {"agree": 4, "disagree": 0}, "on_each_pair's_order": {"agree": 3, "disagree": 0, "too_close_to_tell": 3}, "mean_difference": -0.122, "mean_absolute_difference_as_percent_of_the_mean_size": 16.3, "mean_absolute_difference_in_changes_between_members_as_percent_of_their_mean_size": 21.6}, "LDA against r²SCAN+rVV10": {"on_each_member's_sign": {"agree": 4, "disagree": 0}, "on_each_pair's_order": {"agree": 3, "disagree": 0, "too_close_to_tell": 3}, "mean_difference": -0.115, "mean_absolute_difference_as_percent_of_the_mean_size": 15.3, "mean_absolute_difference_in_changes_between_members_as_percent_of_their_mean_size": 18.2}, "RPBE against r²SCAN+rVV10": {"on_each_member's_sign": {"agree": 4, "disagree": 0}, "on_each_pair's_order": {"agree": 3, "disagree": 0, "too_close_to_tell": 3}, "mean_difference": -0.0975, "mean_absolute_difference_as_percent_of_the_mean_size": 13.0, "mean_absolute_difference_in_changes_between_members_as_percent_of_their_mean_size": 21.6}, "TASK against r²SCAN+rVV10": {"on_each_member's_sign": {"agree": 4, "disagree": 0}, "on_each_pair's_order": {"agree": 3, "disagree": 0, "too_close_to_tell": 3}, "mean_difference": 0.128, "mean_absolute_difference_as_percent_of_the_mean_size": 17.0, "mean_absolute_difference_in_changes_between_members_as_percent_of_their_mean_size": 21.6}}}, {"quantity": "the energy polarised upwards less downwards, in J/m²", "methods_and_checks": ["Each is a shorted, periodic stack at 0 K, relaxed in r²SCAN+rVV10 in VASP from one domain, with interfaces that the learned potential PET-MAD proposed. The other methods are single points on that structure. The electrodes are strained onto the film, by amounts and in cells that can differ between members. An alloy is one ordered arrangement. A stack with an electrode of pure Fe, Co or Ni has collinear spin, and any other has no spin, even if it's magnetic. These energies have no measured values to be checked against. Faces of nearly the same energy can have very different barriers, and the search can miss a lower one. Between HfO₂, Hf₀.₅Zr₀.₅O₂ and ZrO₂ on one electrode, beyond the usual shift between those films, 30% of the barriers differed by over 0.25 eV (14% of their mean), and the worst by 2.5 eV, which can reverse the change on switching. So such a difference may come from the face that was found, and not from the film or electrode."], "members": [{"member": "Ir(111)", "note": "Its cell has 45 Å², with an electrode strained by up to 2%.", "r²SCAN+rVV10": -1.16, "PBEsol": -1.05, "LDA": -1.14, "RPBE": -0.86}, {"member": "Pt(111)", "note": "Its cell has 45 Å², with an electrode strained by up to 3%. It has doubts on a distorted electrode and the k-mesh.", "r²SCAN+rVV10": -0.34, "PBEsol": -0.3, "LDA": -0.31, "RPBE": -0.26}, {"member": "Rh(111)", "note": "Its cell has 45 Å², with an electrode strained by up to 3%. The film is reconstructed at the face that the polarisation points away from, which can move a barrier by several tenths of an eV.", "r²SCAN+rVV10": -0.61, "PBEsol": -0.5, "LDA": -0.47, "RPBE": -0.62}, {"member": "Ru(0001)", "note": "Its cell has 45 Å², with an electrode strained by up to 3%. The film is reconstructed at the face that the polarisation points away from, which can move a barrier by several tenths of an eV.", "r²SCAN+rVV10": -0.62, "PBEsol": -0.48, "LDA": -0.49, "RPBE": -0.49}], "agreement": {"margin": 0.03, "all methods": {"on_each_member's_sign": {"agree": 4, "disagree": 0}, "on_each_pair's_order": {"agree": 5, "disagree": 0, "too_close_to_tell": 1}}, "PBEsol against r²SCAN+rVV10": {"on_each_member's_sign": {"agree": 4, "disagree": 0}, "on_each_pair's_order": {"agree": 5, "disagree": 0, "too_close_to_tell": 1}, "mean_difference": 0.1, "mean_absolute_difference_as_percent_of_the_mean_size": 14.7, "mean_absolute_difference_in_changes_between_members_as_percent_of_their_mean_size": 12.1}, "LDA against r²SCAN+rVV10": {"on_each_member's_sign": {"agree": 4, "disagree": 0}, "on_each_pair's_order": {"agree": 5, "disagree": 0, "too_close_to_tell": 1}, "mean_difference": 0.08, "mean_absolute_difference_as_percent_of_the_mean_size": 11.7, "mean_absolute_difference_in_changes_between_members_as_percent_of_their_mean_size": 18.6}, "RPBE against r²SCAN+rVV10": {"on_each_member's_sign": {"agree": 4, "disagree": 0}, "on_each_pair's_order": {"agree": 5, "disagree": 0, "too_close_to_tell": 1}, "mean_difference": 0.125, "mean_absolute_difference_as_percent_of_the_mean_size": 19.0, "mean_absolute_difference_in_changes_between_members_as_percent_of_their_mean_size": 39.7}}}, {"quantity": "the energy of the change, with the film polarised upwards, in eV for each atom or OH added, removed or replaced, against the gases' molecules", "methods_and_checks": ["Each is a shorted, periodic stack at 0 K, relaxed in r²SCAN+rVV10 in VASP from one domain, with interfaces that the learned potential PET-MAD proposed. The other methods are single points on that structure. The electrodes are strained onto the film, by amounts and in cells that can differ between members. An alloy is one ordered arrangement. A stack with an electrode of pure Fe, Co or Ni has collinear spin, and any other has no spin, even if it's magnetic. These energies have no measured values to be checked against. Faces of nearly the same energy can have very different barriers, and the search can miss a lower one. Between HfO₂, Hf₀.₅Zr₀.₅O₂ and ZrO₂ on one electrode, beyond the usual shift between those films, 30% of the barriers differed by over 0.25 eV (14% of their mean), and the worst by 2.5 eV, which can reverse the change on switching. So such a difference may come from the face that was found, and not from the film or electrode."], "members": [{"member": "Ir(111)", "note": "Its cell has 45 Å², with an electrode strained by up to 2%.", "r²SCAN+rVV10": -1.87, "PBEsol": -1.75, "LDA": -2.17, "RPBE": -1.25}, {"member": "Pt(111)", "note": "Its cell has 45 Å², with an electrode strained by up to 3%. It has doubts on a distorted electrode and the k-mesh.", "r²SCAN+rVV10": -0.89, "PBEsol": -0.82, "LDA": -1.2, "RPBE": -0.37}, {"member": "Rh(111)", "note": "Its cell has 45 Å², with an electrode strained by up to 3%. The film is reconstructed at the face that the polarisation points away from, which can move a barrier by several tenths of an eV.", "r²SCAN+rVV10": -1.96, "PBEsol": -1.8, "LDA": -2.17, "RPBE": -1.4}, {"member": "Ru(0001)", "note": "Its cell has 45 Å², with an electrode strained by up to 3%. The film is reconstructed at the face that the polarisation points away from, which can move a barrier by several tenths of an eV.", "r²SCAN+rVV10": -2.74, "PBEsol": -2.55, "LDA": -2.94, "RPBE": -2.15}], "agreement": {"margin": 0.05, "all methods": {"on_each_member's_sign": {"agree": 4, "disagree": 0}, "on_each_pair's_order": {"agree": 5, "disagree": 0, "too_close_to_tell": 1}}, "PBEsol against r²SCAN+rVV10": {"on_each_member's_sign": {"agree": 4, "disagree": 0}, "on_each_pair's_order": {"agree": 5, "disagree": 0, "too_close_to_tell": 1}, "mean_difference": 0.135, "mean_absolute_difference_as_percent_of_the_mean_size": 7.2, "mean_absolute_difference_in_changes_between_members_as_percent_of_their_mean_size": 7.1}, "LDA against r²SCAN+rVV10": {"on_each_member's_sign": {"agree": 4, "disagree": 0}, "on_each_pair's_order": {"agree": 5, "disagree": 0, "too_close_to_tell": 1}, "mean_difference": -0.255, "mean_absolute_difference_as_percent_of_the_mean_size": 13.7, "mean_absolute_difference_in_changes_between_members_as_percent_of_their_mean_size": 7.4}, "RPBE against r²SCAN+rVV10": {"on_each_member's_sign": {"agree": 4, "disagree": 0}, "on_each_pair's_order": {"agree": 6, "disagree": 0}, "mean_difference": 0.573, "mean_absolute_difference_as_percent_of_the_mean_size": 30.7, "mean_absolute_difference_in_changes_between_members_as_percent_of_their_mean_size": 5.9}}}, {"quantity": "the energy of the change, with the film polarised downwards, in eV for each atom or OH added, removed or replaced, against the gases' molecules", "methods_and_checks": ["Each is a shorted, periodic stack at 0 K, relaxed in r²SCAN+rVV10 in VASP from one domain, with interfaces that the learned potential PET-MAD proposed. The other methods are single points on that structure. The electrodes are strained onto the film, by amounts and in cells that can differ between members. An alloy is one ordered arrangement. A stack with an electrode of pure Fe, Co or Ni has collinear spin, and any other has no spin, even if it's magnetic. These energies have no measured values to be checked against. Faces of nearly the same energy can have very different barriers, and the search can miss a lower one. Between HfO₂, Hf₀.₅Zr₀.₅O₂ and ZrO₂ on one electrode, beyond the usual shift between those films, 30% of the barriers differed by over 0.25 eV (14% of their mean), and the worst by 2.5 eV, which can reverse the change on switching. So such a difference may come from the face that was found, and not from the film or electrode."], "members": [{"member": "Ir(111)", "note": "Its cell has 45 Å², with an electrode strained by up to 2%.", "r²SCAN+rVV10": -1.04, "PBEsol": -1.01, "LDA": -1.36, "RPBE": -0.64}, {"member": "Pt(111)", "note": "Its cell has 45 Å², with an electrode strained by up to 3%. It has doubts on a distorted electrode and the k-mesh.", "r²SCAN+rVV10": -0.65, "PBEsol": -0.6, "LDA": -0.98, "RPBE": -0.19}, {"member": "Rh(111)", "note": "Its cell has 45 Å², with an electrode strained by up to 3%. The film is reconstructed at the face that the polarisation points away from, which can move a barrier by several tenths of an eV.", "r²SCAN+rVV10": -1.53, "PBEsol": -1.44, "LDA": -1.84, "RPBE": -0.97}, {"member": "Ru(0001)", "note": "Its cell has 45 Å², with an electrode strained by up to 3%. The film is reconstructed at the face that the polarisation points away from, which can move a barrier by several tenths of an eV.", "r²SCAN+rVV10": -2.31, "PBEsol": -2.21, "LDA": -2.59, "RPBE": -1.81}], "agreement": {"margin": 0.05, "all methods": {"on_each_member's_sign": {"agree": 4, "disagree": 0}, "on_each_pair's_order": {"agree": 6, "disagree": 0}}, "PBEsol against r²SCAN+rVV10": {"on_each_member's_sign": {"agree": 4, "disagree": 0}, "on_each_pair's_order": {"agree": 6, "disagree": 0}, "mean_difference": 0.0675, "mean_absolute_difference_as_percent_of_the_mean_size": 4.9, "mean_absolute_difference_in_changes_between_members_as_percent_of_their_mean_size": 4.6}, "LDA against r²SCAN+rVV10": {"on_each_member's_sign": {"agree": 4, "disagree": 0}, "on_each_pair's_order": {"agree": 6, "disagree": 0}, "mean_difference": -0.31, "mean_absolute_difference_as_percent_of_the_mean_size": 22.4, "mean_absolute_difference_in_changes_between_members_as_percent_of_their_mean_size": 2.9}, "RPBE against r²SCAN+rVV10": {"on_each_member's_sign": {"agree": 4, "disagree": 0}, "on_each_pair's_order": {"agree": 6, "disagree": 0}, "mean_difference": 0.48, "mean_absolute_difference_as_percent_of_the_mean_size": 34.7, "mean_absolute_difference_in_changes_between_members_as_percent_of_their_mean_size": 9.5}}}]}